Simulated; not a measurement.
{"formula": "WSi2", "space_group": "I4/mmm", "property": "surface energy and work function", "of": {"face": "(1 1 0)", "termination": "WSi2, with WSi2 at 2.27 Å beneath it as cut"}, "method": {"name": "r²SCAN on a slab", "program": "dft", "known_error": "In our r²SCAN tests, work functions were 0.2 eV too low on average and up to 0.7 (37 faces of 16 crystals), and five elements' mean surface energies within 21% of measurement; compounds' are untested."}, "notes": ["The surface stress is rough: in our test on one face of a metal, it went from 0.8 to 1.9 N/m with the mesh and the thickness.", "The cut breaks 22.6 W–Si (2.61 Å), 11.3 Si–Si (2.63 Å) and 11.3 W–W (3.21 Å) bonds per nm², for the two new faces together.", "The slab is bare and stoichiometric. A learned potential (PET-OMat) chose its cut and starting positions, from which r²SCAN relaxed it. A reconstruction may have been missed, and no other thickness was tried.", "The values leave out spin–orbit coupling."], "caution": "The crystal's structure or ground state is in some doubt; see the notes after the results.", "structure": {"cell": {"a": 3.212, "c": 7.803}, "sites": [["W", "2a", 0, 0, 0], ["Si", "4e", 0, 0, 0.3349]], "relaxed_in": "r²SCAN", "starting_structure": "a measured one from the Crystallography Open Database", "slab": {"atoms": 21, "thickness_A": 15.9, "surface_cell": {"a": 4.51, "b": 4.51, "gamma": 119.6}}}, "values": {"surface_energy_J_per_m2": 2.44, "work_function_eV": 4.22, "tensile_surface_stress_averaged_over_directions_N_per_m": 2.4, "outer_atoms_move_out_from_slab_middle_A": {"W": -0.12, "Si": 0.03}}, "measured": ["Measured on WSi2 (I4/mmm): work function 4.62 eV.", "Measured on WSi2 (I4/mmm): work function 4.7 eV (300 K)."], "ground_state": {"method": "r²SCAN", "program": "dft", "energy_above_hull_meV_per_atom": 0, "magnetic_order": "none"}, "notes_on_the_results": {"notes": ["The remaining notes are on the crystal's structure and ground state.", "Learned potentials relaxed some other structures of this formula and put them higher, and DFT didn't calculate them, so one may still be lower."]}, "run_times": {"this_property": ["The learned potential PET-OMat, screening and relaxations of candidate slabs, 3 runs (at most 112 atoms): from 15 s (1 face) to 67 s (12 faces) on 16 vCPUs, summing to 1.7 min.", "r²SCAN relaxation in a fixed cell, 3 runs (cell with vacuum): from 18 s (12 atoms, 144 k-points, 4 steps) to 1.7 min (21 atoms, 64 k-points, 5 steps) on 16 vCPUs, summing to 2.3 min.", "r²SCAN single point, 2 runs (cell with vacuum): 8 s (15 atoms, 289 k-points) and 14 s (21 atoms, 144 k-points) on 16 vCPUs (AMD EPYC).", "r²SCAN single point, 4 runs: from 4 s (3 atoms, 17×17×17 k-mesh) to 14 s (12 atoms, 289 k-points, cell with vacuum) on 4 vCPUs (AMD EPYC), summing to 43 s.", "Together these used 73 vCPU-minutes.", "These runs were for 3 cuts of its faces together."]}}